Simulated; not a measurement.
{"formula": "NiGe", "space_group": "P6_3/mmc", "property": "surface energy and work function", "of": {"face": "(0 0 0 1)", "terminations": ["Ni, with Ge at 1.22 Å beneath it as cut", "Ge, with Ni at 1.22 Å beneath it as cut"]}, "method": {"name": "r²SCAN on a slab", "program": "dft", "known_error": "In our r²SCAN tests, work functions were 0.2 eV too low on average and up to 0.7 (37 faces of 16 crystals), and five elements' mean surface energies within 21% of measurement; compounds' are untested."}, "notes": ["The slab has no spin, so any moment that Ni would take up at the face is left out.", "The surface stress is rough: in our test on one face of a metal, it went from 0.8 to 1.9 N/m with the mesh and the thickness.", "The cut breaks 26.6 Ni–Ge (2.41 Å) and 8.9 Ni–Ni (2.44 Å) bonds per nm², for the two new faces together.", "The slab's two sides differ, so its energy and stress are their means, and any pair of numbers is in the order of the terminations.", "The slab is bare and stoichiometric. A learned potential (PET-OMat) chose its cut and starting positions, from which r²SCAN relaxed it, with its middle held. A reconstruction may have been missed, and no other thickness was tried."], "structure": {"cell": {"a": 3.609, "c": 4.879}, "sites": [["Ni", "2a", 0, 0, 0], ["Ge", "2c", "1/3", "2/3", 0.25]], "relaxed_in": "r²SCAN", "starting_structure": "a calculated one from the Alexandria database", "slab": {"atoms": 12, "thickness_A": 14.6, "surface_cell": {"a": 3.61, "b": 3.61, "gamma": 120.0}}}, "values": {"mean_surface_energy_J_per_m2": 2.11, "work_function_eV": [4.49, 3.92], "mean_tensile_surface_stress_averaged_over_directions_N_per_m": 0.1, "outer_atoms_move_out_from_slab_middle_A": [{"Ni": -0.01}, {"Ge": -0.3}]}, "ground_state": {"method": "r²SCAN", "program": "dft", "energy_above_hull_meV_per_atom": 28, "magnetic_order": "none"}, "notes_on_the_results": {"notes": ["Another cut of this face gives 2.02 J/m².", "Another cut of this face gives 2.04 J/m².", "The remaining notes are on the crystal's structure and ground state.", "The crystal lies 28 meV per atom above another structure of this formula, a measured one (COD 9008935) in space group Pnma."]}, "run_times": {"this_property": ["The learned potential PET-OMat, first guess at the structure, which DFT may not use (4 atoms): 9 s on 4 vCPUs (Intel Xeon).", "The learned potential PET-OMat, screening and relaxations of candidate slabs, 3 runs (at most 112 atoms): from 23 s (1 face) to 3.3 min (13 faces) on 16 vCPUs, summing to 4.3 min.", "r²SCAN relaxation in a fixed cell, 5 runs (cell with vacuum): from 12 s (12 atoms, 100 k-points, 5 steps) to 2.2 min (48 atoms, 30 k-points, 7 steps) on 16 vCPUs (AMD EPYC), summing to 4.4 min.", "r²SCAN single point, 6 runs: from 13 s (8 atoms, 1,890 k-points) to 88 s (48 atoms, 72 k-points, cell with vacuum) on 16 vCPUs (AMD EPYC), summing to 4.1 min.", "r²SCAN single point, 3 runs: from 16 s (4 atoms, 3,150 k-points) to 27 s (4 atoms, 3,780 k-points) on 4 vCPUs (AMD EPYC), summing to 68 s.", "Together these used 3.5 vCPU-hours.", "These runs were for 5 cuts of its faces together."]}}